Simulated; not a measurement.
{"formula": "ZnWO4", "space_group": "P2_1/c", "property": "surface energy and band edges", "of": {"face": "(1 1 -1)", "termination": "2 O, with O at 1.18 Å beneath it as cut"}, "method": {"name": "r²SCAN on a slab, with HSE06 for the band edges that are marked so", "program": "dft", "known_error": "In our tests on ten faces, ionisation energies were on average 0.4 eV off in HSE06 and 0.8 in r²SCAN, and up to 1.1 and 1.7 too low (MgO), and seven faces' affinities 0.3 and 0.4 eV off on average, and up to 0.9 and 1.2; the surface energy is untested."}, "notes": ["The cut breaks 4.9 W–O (1.97 Å) and 4.9 Zn–O (2.01 Å) bonds per nm², for the two new faces together.", "The slab is bare and stoichiometric. A learned potential (PET-OMat) chose its cut and starting positions, from which r²SCAN relaxed it, with its middle held. A reconstruction may have been missed.", "The values leave out spin–orbit coupling."], "caution": "Some of these results are doubtful; see the notes after them.", "structure": {"cell": {"a": 5.543, "b": 4.673, "c": 5.565, "beta": 112.39}, "sites": [["Zn", "2a", 0, 0, 0], ["W", "2d", 0.5, 0, 0.5], ["O", "4e", 0.1815, 0.1894, 0.3835], ["O", "4e", 0.3667, 0.7208, 0.6833]], "relaxed_in": "r²SCAN", "starting_structure": "a calculated one from the Alexandria database", "slab": {"atoms": 72, "thickness_A": 19.7, "surface_cell": {"a": 6.18, "b": 7.27, "gamma": 115.3}}}, "values": {"surface_energy_J_per_m2": 0.39, "ionisation_energy_eV": 6.88, "electron_affinity_eV": 5.79, "ionisation_energy_hse06_eV": 7.69, "electron_affinity_hse06_eV": 5.66, "gap_at_face_eV": 1.09, "tensile_surface_stress_averaged_over_directions_N_per_m": -2.8, "outer_atoms_move_out_from_slab_middle_A": {"O": {"least": -0.07, "greatest": 0.04}}}, "ground_state": {"method": "r²SCAN", "program": "dft", "energy_above_hull_meV_per_atom": 105, "magnetic_order": "none"}, "notes_on_the_results": {"notes": ["Relaxing forms new Zn–O bonds of 2.01 Å in place of severed ones.", "It moves Zn atoms by up to 1.4 Å, so the values are of a face that has rearranged, and may no longer end as it was cut.", "The surface energy isn't converged with thickness: a thinner slab gives 0.29 J/m².", "The surface stress isn't converged with thickness: a thinner slab gives -2.2 N/m.", "The remaining notes are on the crystal's structure and ground state.", "The crystal lies 105 meV per atom above another structure of this formula, a measured one (COD 1520641) in space group P2/c.", "At its size, the gap in r²SCAN is typically 20 to 40% too narrow, by our tests, and can be under half the real one."]}, "run_times": {"this_property": ["The learned potential PET-OMat, first guess at the structure, which DFT may not use (12 atoms): 10 s on 4 vCPUs (Intel Xeon).", "The learned potential PET-OMat, screening and relaxations of candidate slabs, 3 runs (at most 128 atoms): from 89 s (1 face) to 10 min (12 faces) on 16 vCPUs, summing to 14 min.", "r²SCAN relaxation in a fixed cell, 5 runs (cell with vacuum): from 12 s (24 atoms, 12 k-points, 8 steps) to 35 s (48 atoms, 9 k-points, 9 steps) on 16 vCPUs, summing to 2.1 min.", "r²SCAN single point, 3 runs (cell with vacuum): from 10 s (48 atoms, 12 k-points) to 14 s (72 atoms, 12 k-points) on 16 vCPUs (AMD EPYC), summing to 34 s.", "r²SCAN single point, 7 runs: from 6 s (12 atoms, 100 k-points) to 35 s (36 atoms, 16 k-points, cell with vacuum) on 4 vCPUs, summing to 2.0 min.", "r²SCAN single point with band energies, 2 runs (cell with vacuum): 25 s (36 atoms, 20 k-points, bands at 28 k-points) and 43 s (72 atoms, 12 k-points, bands at 20 k-points) on 16 vCPUs (AMD EPYC).", "r²SCAN single point with band energies, 2 runs (12 atoms, bands at 1 k-point): 7 s (75 k-points) and 16 s (126 k-points) on 4 vCPUs.", "HSE06 single point with band energies (12 atoms, 126 k-points, bands at 3 k-points): 16 s on 16 vCPUs (AMD EPYC).", "HSE06 single point, 2 runs (cell with vacuum): 20 s (24 atoms, 9 k-points) and 43 s (48 atoms, 4 k-points) on 16 vCPUs.", "Together these used 5.3 vCPU-hours.", "These runs were for 3 cuts of its faces together."]}}